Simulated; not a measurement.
{"formula": "BaMnO3", "space_group": "R-3m", "property": "magnetic ground state among collinear orders", "method": {"name": "r²SCAN+U (U = 1.7 eV on Mn)", "program": "dft", "known_error": "On oxides and halides with a U in our tests, it told rightly whether a magnet has a net moment or is an antiferromagnet in 158 of 184, missed measured ordered moments by 0.3 μB on average, and gave an order to 10 of 11 that really have none. Its competing phases and elements may have used one too. Put on one zero, their energies agreed within 0.13 meV per atom in nine of ten, but about one magnetic run in fifty ended in another state."}, "notes": ["The moments are spins alone, and a site's is that within a sphere whose radius is about 0.4 of its atom's shortest bond.", "A label such as Mn1 counts that element's sites, in the structure's order.", "In our tests on oxides, the gap in r²SCAN with a U missed measured ones by 0.5 eV on average, and was about as often too wide as too narrow."], "caution": "Some of these results are doubtful; see the notes after them.", "values": {"magnetic_order": "antiferromagnetic", "kind_of_order_is_decided_in_this_method": true, "net_moment_μB_per_formula_unit": 0.0, "site_moments_μB": {"Mn1": [2.53, -2.53], "Mn2": [2.57, -2.57], "O2": [0.04, -0.04]}, "list_of_orders": [{"order": "the ground state's order (spins opposed in all of the Mn1–Mn2 pairs at 2.50 Å and all of the Mn2–Mn2 pairs at 3.85 Å)", "energy_meV_per_magnetic_atom": -62}, {"order": "spins opposed in all of the Mn1–Mn2 pairs at 2.50 Å and 2/3 of the Mn2–Mn2 pairs at 3.85 Å", "energy_meV_per_magnetic_atom": -52}, {"order": "spins opposed in half of the Mn1–Mn2 pairs at 2.50 Å and all of the Mn2–Mn2 pairs at 3.85 Å", "energy_meV_per_magnetic_atom": -49}, {"order": "parallel spins", "energy_meV_per_magnetic_atom": 0}]}, "structure": {"cell": {"a": 5.673, "c": 20.963}, "sites": [["Ba", "3a", 0, 0, 0], ["Ba", "6c", 0, 0, 0.2193], ["Mn", "3b", 0, 0, 0.5], ["Mn", "6c", 0, 0, 0.3813], ["O", "9e", 0.5, 0, 0], ["O", "18h", 0.1469, 0.8531, 0.5585]], "relaxed_in": "r²SCAN+U (U = 1.7 eV on Mn)", "starting_structure": "a calculated one from the Materials Project"}, "ground_state": {"method": "r²SCAN+U", "program": "dft", "energy_above_hull_meV_per_atom": 0}, "notes_on_the_results": {"notes": ["By their coarse meshes of k-points, the list's energies can be several meV off.", "Spins are opposed in all of the Mn1–Mn2 pairs at 2.49 Å. The spins form alternating (001) layers, 2.0 to 2.5 Å apart. The pairs that O bridges at over 140° are Mn–O–Mn at 3.84 Å (180°), all opposed.", "This is the lowest state found from 11 collinear starts. The list's distances and energies, per Mn, are from rougher runs with fewer k-points, on the structure relaxed from parallel spins. With the two compared states relaxed and with the full k-points, this state lies 64 meV per Mn below parallel spins. The list leaves out further states, from −40 up."]}}